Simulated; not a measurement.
{"formula": "AgAlSiS4", "space_group": "I-4", "property": "piezoelectric response", "method": {"name": "r²SCAN, from the Berry phases and stresses of strained cells, the Born charges and the vibrations at Γ, at 0 K", "program": "dft", "known_error": "In our tests of r²SCAN on three crystals like wurtzite, d₃₃ was 2 to 20% from the measured one, and a soft crystal's coefficients, or those whose electrons' and atoms' parts largely cancel, can be much further off."}, "notes": ["The coefficients are the independent ones of one domain, in Voigt's notation, with x along a and y in the plane of a and b. e is for a held strain, and d for a free crystal. Both change sign in the inverted crystal.", "The remaining notes are on the crystal's structure and ground state.", "r²SCAN puts Cu's and Ag's filled d levels too high, so such a compound's gap is typically 0.6 to 1.1 eV too narrow, and can close."], "values": {"largest_longitudinal_e_C_per_m2": 0.23, "largest_longitudinal_d_pC_per_N": 4.5, "largest_shear_d_pC_per_N": 9.0, "size_of_hydrostatic_d_pC_per_N": 0.0, "largest_longitudinal_g_mV_m_per_N": 67.6, "largest_thickness_coupling_k2_percent": 1.0, "largest_shear_thickness_coupling_k2_percent": 2.6, "largest_clamped_film_e31f_C_per_m2": 0.28, "largest_harvesting_figure_GPa": 1.2, "e_C_per_m2": {"e14": -0.16, "e15": -0.14, "e31": 0.02, "e36": -0.2}, "d_pC_per_N": {"d14": -6.0, "d15": -5.2, "d31": 0.0, "d36": -9.0}, "elastic_constants_GPa": {"C11": 65.4, "C12": 23.4, "C13": 40.3, "C33": 62.7, "C44": 26.9, "C66": 22.5, "C16": -1.6}}, "structure": {"cell": {"a": 5.732, "c": 9.427}, "sites": [["Ag", "2a", 0, 0, 0], ["Al", "2b", 0, 0, 0.5], ["Si", "2c", 0, 0.5, 0.25], ["S", "8g", 0.2057, 0.2527, 0.364]], "relaxed_in": "r²SCAN", "starting_structure": "a calculated one from the Alexandria database"}, "ground_state": {"method": "r²SCAN", "program": "dft", "energy_above_hull_meV_per_atom": 7, "magnetic_order": "none"}, "notes_on_the_results": {"notes": ["The longitudinal e is largest in size along (x, y, z) = (0.70, 0.43, 0.58), at −0.23 C/m². Of that, +0.45 comes from the electrons with the atoms held, and −0.68 from the atoms' shifts.", "A plate's most nearly longitudinal thickness vibration has a coupling k² of up to 1.0%, with the plate's normal along (x, y, z) = (0.73, 0.43, 0.53). Along it, the static permittivity with the cell held is 7.3, and the stiffness against stretching is 77 GPa. A shear thickness vibration's k² is up to 2.6%, with the normal along (x, y, z) = (0.91, 0.41, 0.00). Its motion is along (x, y, z) = (0.00, 0.00, 1.00), with an e of 0.21 C/m² in size and a stiffness at zero field of 26.9 GPa. The static permittivity along that normal is 7.3.", "In a film that its substrate holds in the plane, the transverse coefficient e₃₁,f, which is the charge on its faces for a stretch in the plane, is up to 0.28 C/m² in size, with the film's normal along (x, y, z) = (0.64, 0.56, 0.52). With that normal, e₃₁,f is +0.28 C/m² for a stretch along (x, y, z) = (0.74, −0.30, −0.60), against +0.09 for one across that. Of the +0.28, −0.38 comes from the electrons with the atoms held, and +0.66 from the atoms' shifts. The harvesting figure e₃₁,f²/ε is up to 1.2 GPa, with the normal along (x, y, z) = (0.64, 0.56, 0.52), where the film's relative permittivity is 7.4.", "In size, the largest longitudinal d is 4.5 pC/N, along (x, y, z) = (0.69, 0.43, 0.58). The largest voltage coefficient g of a plate with electrodes on its faces, which is d over the free crystal's permittivity, both along its normal, is 67.6 mV m/N, along (x, y, z) = (0.69, 0.43, 0.58). The largest shear coefficient of any cut is 9.0 pC/N in size, with the field along c, and the shear in the plane normal to the field. The crystal isn't polar, so an equal pressure on all sides gives no polarisation."]}, "run_times": {"this_property": ["r²SCAN DFPT Γ-point phonons, permittivity and Born charges with their ground state (7 atoms, 4×4×4 k-mesh, further k-points of its own for the field's response): 19 s on 16 vCPUs (AMD EPYC).", "r²SCAN single point with Berry-phase polarisation, 5 runs (7 atoms, 5×5×5 k-mesh): 9 to 15 s each on 4 vCPUs (AMD EPYC), summing to 61 s.", "Together these used 9.1 vCPU-minutes."]}}